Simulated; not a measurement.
{"formula": "La8Rh2C", "space_group": "C2/m", "property": "Bader charges", "method": {"name": "r²SCAN, with Bader's analysis of the density", "program": "our DFT code", "known_error": "In our tests on over 100 crystals, our DFT code's and VASP's mean charges of an element differed by 0.01 e in the median, and by about 0.3 e at most, in perchlorates, where our DFT code's match a calculation with all the electrons."}, "notes": ["Sites are numbered by element in the order of the structure's list, and are given only where an element's atoms differ by 0.05 e or more.", "A Bader charge is not an oxidation state: in a salt it's usually smaller, and in an alloy it also counts how the atoms share the space.", "Our own script averages the atoms' charges, and gives any maximum of the density on a bond between two like atoms of a non-metal or metalloid to those atoms.", "Electrons between the atoms, as in an electride, count as an atom's unless the density has a maximum there."], "caution": "The crystal's structure or ground state is in some doubt; see the notes after the results.", "structure": {"cell": {"a": 19.521, "b": 3.873, "c": 9.029, "beta": 92.18}, "sites": [["La", "4i", 0.1004, 0, 0.5337], ["La", "4i", 0.1342, 0, 0.9664], ["La", "4i", 0.2736, 0, 0.6712], ["La", "4i", 0.4852, 0, 0.8035], ["Rh", "4i", 0.3403, 0, 0.2786], ["C", "2a", 0, 0, 0]], "relaxed_in": "r²SCAN", "starting_structure": "a calculated one from the Alexandria database"}, "values": {"mean_charges_e": {"La": 0.72, "Rh": -1.88, "C": -2.0}, "charges_of_unlike_sites_e": {"La1": 0.34, "La2": 0.97, "La3": 0.6, "La4": 0.97}, "mean_basin_volumes_Å3": {"La": 32.3, "Rh": 31.9, "C": 18.9}}, "ground_state": {"method": "r²SCAN", "program": "our DFT code", "energy_above_hull_meV_per_atom": 57, "magnetic_order": "ferrimagnetic"}, "notes_on_the_results": {"notes": ["The remaining notes are on the crystal's structure and ground state.", "DFT often gives a metal weak moments that the real one lacks, so this one's may not be real."]}, "run_times": {"this_property": ["Our DFT code, r²SCAN single point with Bader charges (11 atoms, 270 k-points, spin-polarised): 86 s on 16 vCPUs (AMD EPYC)."]}}